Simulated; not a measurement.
{"formula": "Y2C", "space_group": "R-3m", "property": "relaxed structure and formation energy", "method": {"name": "r²SCAN+rVV10", "program": "dft", "known_error": "On layered crystals in our tests, it missed measured formation enthalpies by 0.08 eV per atom and volumes by 1.9% on average."}, "notes": ["A learned potential took the relaxation's first steps, and DFT finished it. No distortion of lower symmetry was looked for, except any that an order of spins or orbitals brings, so the crystal may be unstable against one.", "The hull is built from a list of measured and predicted phases of these elements, in the same method. Most of those were relaxed by a learned potential and then loosely by DFT, which in a few left the potential's cell as it was.", "In our tests the cohesive energies of 22 transition metals missed by 0.4 eV per atom on average, and a compound carries its elements' errors in proportion.", "The states at the Fermi level are averaged over about 0.1 eV."], "caution": "Some of these results are doubtful; see the notes after them.", "values": {"formation_energy_eV_per_atom": -0.428, "energy_above_hull_meV_per_atom": 0, "cohesive_energy_eV_per_atom": 5.89, "band_gap_eV": 0.0, "states_at_fermi_level_per_eV_per_atom": 0.41, "unenhanced_sommerfeld_coefficient_mJ_per_K2_per_mol_of_atoms": 0.97, "density_g_per_cm3": 4.58, "volume_Å3_per_atom": 22.95, "magnetic_order": "ferromagnetic", "kind_of_order_is_decided_in_this_method": true, "net_moment_μB_per_formula_unit": 0.29, "dimensions_of_bonding": 2, "is_polar": false, "nearest_neighbours_Å": {"Y–C": 2.48}, "neighbours": {"Y": "3 C at 2.48 Å and 9 Y (3 at 3.40 and 6 at 3.61 Å)", "C": "6 Y at 2.48 Å [CY₆ octahedron, angles 87 to 93°]"}, "lowest_mixture_of_other_formulas": [{"formula": "Y3C2", "space_group": "P-3m1", "share_of_atoms": 0.833, "formation_energy_eV_per_atom": -0.434, "structure_is_from": "Alexandria"}, {"formula": "Y", "share_of_atoms": 0.167}], "energy_above_that_mixture_meV_per_atom": -66}, "measured": ["Measured at an unlisted temperature: a = 3.625 Å and c = 17.964 Å (Maehlen et al., Journal of Alloys and Compounds 351, 151, 2003; COD 1531888). The relaxed volume is 1.0% larger. In the measured cell, the relaxed fractional coordinates put every atom within 0.04 Å of its measured place.", "Measurements find no magnetic order, down to 0.024 K, by muon spin rotation, on a polycrystal and a single crystal (Hiraishi et al., arXiv:1806.11260, 2018).", "The measured work function is 2.9 eV, by photoelectron spectroscopy, on a polycrystal (Zhang et al., Chemistry of Materials, 2014).", "Measured: band gap 0 eV (metallic, no gap).", "Measured: volume 22.71 Å³/atom (diffraction)."], "structure": {"cell": {"a": 3.609, "c": 18.311}, "sites": [["Y", "6c", 0, 0, 0.2601], ["C", "3a", 0, 0, 0]], "relaxed_in": "r²SCAN+rVV10", "before_relaxation": {"source": "a measured one from the Crystallography Open Database", "space_group": "R-3m", "cell": {"a": 3.625, "c": 17.964}, "sites": [["Y", "6c", 0, 0, 0.2579], ["C", "3a", 0, 0, 0]]}}, "notes_on_the_results": {"notes": ["The strongest bonds, judged by their lengths, form layers, and the shortest contact between those is Y–Y at 4.01 Å.", "The formation energy is relative to hcp Y (ferromagnetic in r²SCAN+rVV10, unlike the real metal; the moments lower it by about 40 meV per atom) and graphite.", "Learned potentials relaxed some other structures of this formula and put them higher, and DFT didn't calculate them, so one may still be lower. The nearest is in space group P-3m1, and is estimated to lie about 25 meV per atom higher.", "The relaxed crystal is itself among the listed phases, one from the Materials Project, and the Materials Project or the COD lists a sample in its space group.", "DFT often gives a metal weak moments that the real one lacks, so this one's may not be real."]}, "run_times": {"relaxation_and_ground_state": ["r²SCAN+rVV10 single point, 7 runs: from 5 s (3 atoms, 784 k-points, light settings) to 53 s (6 atoms, 392 k-points, spin-polarised, light settings) on 4 vCPUs (Intel Xeon), summing to 2.6 min.", "r²SCAN+rVV10 single point, 2 runs (6 atoms, 392 k-points, spin-polarised, light settings): 31 to 81 s each on 16 vCPUs.", "r²SCAN+rVV10 relaxation, 2 runs (3 atoms): 24 s (500 k-points, 6 steps) and 2.4 min (578 k-points, spin-polarised, 7 steps) on 4 vCPUs (Intel Xeon).", "r²SCAN+rVV10 relaxation, 2 runs (3 atoms, 2,916 k-points): 32 s (5 steps) and 68 s (spin-polarised, 6 steps) on 16 vCPUs.", "r²SCAN+rVV10 single point with band energies (3 atoms, 2,916 k-points, bands at 300 k-points, spin-polarised): 13 s on 16 vCPUs (Intel Xeon).", "Together these used 82 vCPU-minutes."]}}